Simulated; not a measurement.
{"subject": "Segregation of Ni to the coincidence interface of Ru(0001) with Ti-terminated TiN(111)", "series": ["Guests at the coincidence interface of Ru(0001) with Ti-terminated TiN(111), in which the guest changes", "Ni at the interfaces of Ru (hcp), in which the other material or the faces that meet changes"], "method": "Plane-wave PAW r²SCAN, at a cutoff of 510 eV, with no spin–orbit coupling, zero-point energy or entropy. The periodic cell has 187 sites and one guest for every 1.01 nm² of the interface, 10.8 Å from its images. Its size is fixed, and its second interface, whose atoms are held, is 12.9 Å away across the Ru. The learned potential PET-MAD proposed forms at the interface from 27 starts. r²SCAN relaxed 7 of those forms, mostly the likeliest to be lowest. The perfect crystal, in a cell of 96 sites, was searched likewise. The starts had the guest both on sites and in holes, and an atom that it replaces goes to the perfect crystal. A guest beside a vacancy wasn't tried, and a large one may lie lower there. Nor was it tried on the sites of the TiN or inside that, where it may lie lower. Relaxations ran to 0.015 eV/Å, looser than the program's default, on 4 k-points with a Gaussian smearing of 0.25 eV. Each energy is a single point on 25 k-points, at a smearing of 0.15 eV, with a search for lower electronic states, extrapolated to no smearing. In those the program solves a few k-points and interpolates to the rest, which isn't its default, and the search's trials take a coarser mesh. The other cells' meshes are about as dense. The other methods are such single points on r²SCAN's lowest structures, scaled to their own volume of Ru: PBEsol (480 eV, lengths × 0.9954) and RPBE (480 eV, lengths × 1.0116). Neighbours are an element's atoms up to 1.25 times as far as its nearest. A segregation energy is a form's energy less that of the guest's lowest form in the perfect crystal, so a negative one means that the interface binds it. Whether the guest would dissolve or precipitate isn't tested.", "known_errors": "In our tests on 6 cases at interfaces, twice the area moved the lowest segregation energy by 0.04 eV on average (8% of the mean size, and at most 0.11 eV), and the change in the work of separation by 0.07 eV on average (8% of the mean size, and at most 0.18 eV). Harder searches on other potentials found a form over 0.05 eV lower, in the bulk or at the interface, in none of 20 random cases, and on the faces in 4 of 20. None of those tests had a compound wire or SiO2. ", "lab_check": "Too few measurements could be compared to pass or fail our segregation energies at interfaces. Against the only one, a loosely measured enthalpy at Al's interface with Al₂O₃, r²SCAN bound the guest too weakly, by 57% of the measured size.", "clean_interface": {"method": "r²SCAN", "surface_cells_of_wire_and_partner": [16, 13], "angle_between_their_shortest_lattice_vectors_deg": 13.9, "wire_strain_percent": 0, "partner_principal_strains_percent": [0.3, 0.3], "wire_thickness_A": 12.9, "partner_thickness_A": 9.5, "wire_atoms_in_a_full_layer": 16, "wire_atoms_added_at_the_interface": 0, "wires_outer_layers": [{"atoms": 16, "spacing_from_the_partners_first_layer_A": 2.24}], "pairs_across_the_interface": {"Ru-N": {"shortest_A": 3.45}, "Ru-Ti": {"shortest_A": 2.41, "within_3.67_A": {"pairs_per_nm2": 53.3, "mean_A": 2.99}}}, "work_of_separation_J_m2": 5.19, "work_of_parting_one_layer_within_the_wire_J_m2": 4.95, "found_by": "learned potentials' searches over translations and the number of the wire's atoms, with the lowest forms relaxed in r²SCAN. The orientation and termination were chosen, and the interface was kept sharp."}, "in_the_perfect_crystal": [{"form": "in place of Ru", "r²SCAN": {"site_without_the_guest": {"neighbours": "12 Ru at a mean 2.67 Å", "Voronoi_volume_A3": 13.5}, "guest_to_neighbours_A": {"Ru": [2.63, 2.63, 2.63, 2.63, 2.63, 2.63, 2.69, 2.69, 2.69, 2.69, 2.69, 2.7]}, "guest_Voronoi_volume_A3": 13.3, "largest_move_of_the_host_A": 0.02, "guest_Bader_charge_e": 0.02, "guest_Hirshfeld_moment_muB": 0.0}, "PBEsol": {"guest_Hirshfeld_moment_muB": 0.0}, "RPBE": {"guest_Hirshfeld_moment_muB": 0.0}}], "at_the_interface": [{"form": "in place of Ru, 1.2 Å from the plane", "such_places_per_nm2": 2.96, "r²SCAN": {"site_without_the_guest": {"neighbours": "1 Ti at a mean 2.41 Å and 9 Ru at a mean 2.66 Å", "Voronoi_volume_A3": 14.1}, "guest_to_neighbours_A": {"Ti": [2.38], "Ru": [2.53, 2.54, 2.56, 2.62, 2.63, 2.64, 2.65, 2.68, 2.7]}, "guest_Voronoi_volume_A3": 13.4, "largest_move_of_the_host_A": 0.11, "guest_Bader_charge_e": -0.27, "guest_Hirshfeld_moment_muB": 0.0, "segregation_energy_eV": -0.58}, "PBEsol": {"guest_Hirshfeld_moment_muB": 0.0}, "RPBE": {"guest_Hirshfeld_moment_muB": 0.0}}, {"form": "in place of Ru, 1.1 Å from the plane", "such_places_per_nm2": 0.99, "r²SCAN": {"site_without_the_guest": {"neighbours": "9 Ru at a mean 2.67 Å, 3 Ti at a mean 2.83 Å and 1 N at a mean 3.45 Å", "Voronoi_volume_A3": 14.0}, "guest_to_neighbours_A": {"Ru": [2.62, 2.62, 2.62, 2.65, 2.65, 2.65, 2.72, 2.72, 2.72], "Ti": [2.79, 2.8, 2.8], "N": [3.39]}, "guest_Voronoi_volume_A3": 13.8, "largest_move_of_the_host_A": 0.03, "guest_Bader_charge_e": -0.32, "guest_Hirshfeld_moment_muB": 0.0, "segregation_energy_eV": -0.38}}, {"form": "in place of Ru, 1.1 Å from the plane", "such_places_per_nm2": 2.96, "r²SCAN": {"site_without_the_guest": {"neighbours": "2 Ti at a mean 2.71 Å, 9 Ru at a mean 2.69 Å and 3 N at a mean 3.97 Å", "Voronoi_volume_A3": 14.2}, "guest_to_neighbours_A": {"Ti": [2.54, 2.88], "Ru": [2.61, 2.61, 2.62, 2.62, 2.64, 2.67, 2.72, 2.72, 2.78], "N": [3.45, 4.11]}, "guest_Voronoi_volume_A3": 14.0, "largest_move_of_the_host_A": 0.04, "guest_Bader_charge_e": -0.29, "guest_Hirshfeld_moment_muB": 0.0, "segregation_energy_eV": -0.31}}, {"form": "in place of Ru, 1.1 Å from the plane (the roomiest site)", "such_places_per_nm2": 2.96, "r²SCAN": {"site_without_the_guest": {"neighbours": "2 Ti at a mean 2.71 Å, 9 Ru at a mean 2.69 Å and 3 N at a mean 3.95 Å", "Voronoi_volume_A3": 14.3}, "guest_to_neighbours_A": {"Ti": [2.55, 2.89], "Ru": [2.62, 2.62, 2.63, 2.63, 2.64, 2.64, 2.69, 2.71, 2.8], "N": [3.47, 4.13, 4.32]}, "guest_Voronoi_volume_A3": 14.0, "largest_move_of_the_host_A": 0.09, "guest_Bader_charge_e": -0.3, "guest_Hirshfeld_moment_muB": 0.0, "segregation_energy_eV": -0.3}}, {"form": "in place of Ru, 1.1 Å from the plane", "such_places_per_nm2": 2.96, "r²SCAN": {"site_without_the_guest": {"neighbours": "1 Ti at a mean 2.45 Å and 9 Ru at a mean 2.70 Å", "Voronoi_volume_A3": 14.2}, "guest_to_neighbours_A": {"Ti": [2.43], "Ru": [2.58, 2.63, 2.64, 2.66, 2.66, 2.69, 2.71, 2.72, 2.75]}, "guest_Voronoi_volume_A3": 14.0, "largest_move_of_the_host_A": 0.05, "guest_Bader_charge_e": -0.31, "guest_Hirshfeld_moment_muB": 0.0, "segregation_energy_eV": -0.27}}, {"form": "in place of Ru, 1.1 Å from the plane", "such_places_per_nm2": 2.96, "r²SCAN": {"site_without_the_guest": {"neighbours": "9 Ru at a mean 2.70 Å, 3 Ti at a mean 2.80 Å and 3 N at a mean 3.81 Å", "Voronoi_volume_A3": 14.2}, "guest_to_neighbours_A": {"Ru": [2.64, 2.65, 2.65, 2.68, 2.68, 2.69, 2.71, 2.73, 2.8], "Ti": [2.67, 2.67, 3.01], "N": [3.62, 3.85, 3.91]}, "guest_Voronoi_volume_A3": 14.1, "largest_move_of_the_host_A": 0.03, "guest_Bader_charge_e": -0.37, "guest_Hirshfeld_moment_muB": 0.0, "segregation_energy_eV": -0.22}}, {"form": "in place of Ru, 3.3 Å from the plane (the tightest site)", "such_places_per_nm2": 2.96, "r²SCAN": {"site_without_the_guest": {"neighbours": "12 Ru at a mean 2.66 Å", "Voronoi_volume_A3": 13.3}, "guest_to_neighbours_A": {"Ru": [2.56, 2.56, 2.57, 2.61, 2.61, 2.65, 2.66, 2.68, 2.68, 2.71, 2.74, 2.74]}, "guest_Voronoi_volume_A3": 13.1, "largest_move_of_the_host_A": 0.06, "guest_Bader_charge_e": 0.03, "guest_Hirshfeld_moment_muB": 0.0, "segregation_energy_eV": -0.22}}], "lowest_form": {"segregation_energy_eV": {"r²SCAN": -0.58, "PBEsol": -0.59, "RPBE": -0.52}, "agreement": "The methods agree on the sign. In r²SCAN, PBEsol and RPBE the interface binds the guest. They span 0.07 eV, or 12% of the largest."}, "cohesion": {"method": "The cell is parted between its two materials by 13 Å of vacuum, with a dipole correction, and relaxed. The change in the work of separation is the guest's energy on the faces less that in its lowest form at the interface (Rice and Wang's measure), so a positive one strengthens it and a negative one embrittles it. This is ideal brittle parting, with no plasticity, and it matters only as far as the guest gathers there. r²SCAN relaxed 4 of the potential's forms on the faces. The two materials stay joined at the cell's second interface.", "lab_check": "This sort missed its lab check, of the sign of a guest's effect on adhesion. With the guest in the lowest form that counted on either face, r²SCAN (in some cases r²SCAN+rVV10) had the right sign in 12 of 13 cases where it lowers a measured adhesion, and in 6 of 11 where it raises one (3 of 11 before we found values on oxides' faces unsound, and stopped counting them). With the guest kept on the wire's face those were 9 of 13 and 9 of 11. Most of the measurements are loose, and a bare face can be far more reactive than a real one.", "doubts": ["Some of these results are doubtful; see the notes after them."], "with_the_guest_on_the_face_of_the_wire": {"form": "in place of Ru, in the outermost plane of the face of Ru", "r²SCAN": {"site_without_the_guest": {"neighbours": "9 Ru at a mean 2.66 Å"}, "guest_to_neighbours_A": {"Ru": [2.55, 2.55, 2.56, 2.68, 2.68, 2.68, 2.68, 2.68, 2.68]}, "largest_move_of_the_host_A": 0.03, "guest_Bader_charge_e": -0.02, "guest_Hirshfeld_moment_muB": 0.0, "change_in_work_function_eV": -0.03, "segregation_energy_eV": -0.4}, "PBEsol": {"guest_Hirshfeld_moment_muB": 0.0}, "RPBE": {"guest_Hirshfeld_moment_muB": 0.0}, "change_in_work_of_separation_eV_per_guest": {"r²SCAN": 0.18, "PBEsol": 0.17, "RPBE": 0.11}, "at_this_coverage": {"r²SCAN": {"J_m2": 0.03, "percent_of_the_clean_work": 0.5}}, "agreement": "The methods agree on the sign. In r²SCAN, PBEsol and RPBE it raises the work of separation of the interface. They span 0.07 eV, or 39% of the largest."}, "with_the_guest_on_the_face_of_the_other_material": {"form": "added, 1.7 Å beyond the outermost plane of the face of TiN", "r²SCAN": {"guest_to_neighbours_A": {"Ti": [2.42, 2.43, 2.43]}, "largest_move_of_the_host_A": 0.03, "guest_Bader_charge_e": -0.92, "guest_Hirshfeld_moment_muB": 0.55, "change_in_work_function_eV": -0.2, "segregation_energy_eV": -0.21}, "PBEsol": {"guest_Hirshfeld_moment_muB": 0.22}, "RPBE": {"guest_Hirshfeld_moment_muB": 0.37}, "change_in_work_of_separation_eV_per_guest": {"r²SCAN": 0.37, "PBEsol": 0.47, "RPBE": 0.11}, "at_this_coverage": {"r²SCAN": {"J_m2": 0.06, "percent_of_the_clean_work": 1.1}}, "agreement": "The methods agree on the sign. In r²SCAN, PBEsol and RPBE it raises the work of this parting, which isn't the easiest. They span 0.36 eV, or 77% of the largest."}, "notes_on_the_results": {"doubts": ["In r²SCAN, PBEsol and RPBE, on the faces, the cell without the guest is magnetic, and the guest can change its moments.", "The clean Ru parts more easily within itself, so this isn't where the joint would break, and its own atoms may also gain by staying on the other face."]}}, "structure": {"about": "The lowest form at the interface, relaxed in r²SCAN, in Å, from the guest outwards. The interface is normal to z.", "cell": [[10.817, 0.0, 0.0], [-5.409, 9.368, 0.0], [5.409, -3.123, 22.366]], "atoms": "Ni 0.00 0.00 0.00; Ti 0.12 -0.44 2.34; Ru -1.34 -0.79 -2.00; Ru 0.01 1.55 -2.01; Ru 1.33 -0.81 -2.04; Ru 1.23 -2.31 0.17; Ru -2.62 0.00 0.20; Ru 2.64 -0.10 0.09; Ru 1.39 2.25 0.10; Ru -1.24 2.37 0.19; Ru -1.40 -2.31 0.17; Ti -2.04 1.77 2.41; Ti 0.85 2.57 2.42; Ru -2.68 1.56 -1.94; Ru 2.73 1.52 -1.99; Ru -0.02 -3.16 -1.95; N -0.33 1.27 3.52; Ti -2.82 -1.13 2.43; Ti 3.08 0.43 2.40; N 1.79 -0.84 3.53; N -1.13 -1.59 3.56; Ru -0.01 -0.01 -4.10; Ti -0.70 -3.29 2.38; Ti 2.23 -2.54 2.39; Ru -4.03 -0.79 -1.94; Ru 1.37 3.87 -1.96; Ru 2.68 -3.13 -1.95; Ru -1.35 3.90 -1.94; Ru 4.06 -0.81 -1.96; Ru -2.70 -3.16 -1.94; Ru -4.01 2.33 0.21; Ru 4.10 2.22 0.19; Ru 4.06 -2.37 0.19; N 2.57 2.07 3.55; N -3.25 0.56 3.60; Ru -2.71 0.00 -4.07; Ru -1.35 2.35 -4.08; Ru -1.36 -2.36 -4.08; Ru 1.37 2.34 -4.09; Ru 1.35 -2.37 -4.08; Ru 2.72 -0.02 -4.10; Ti 1.34 0.82 4.73; Ti -1.56 0.10 4.76; Ti 0.53 -2.05 4.76; N 0.96 -3.74 3.57; Ru 2.70 4.61 0.20; Ru 2.69 -4.66 0.21; Ru 5.43 -0.09 0.19; N -2.41 3.44 3.58; Ti -4.88 1.10 2.39; Ti 3.85 3.27 2.40; Ti -0.74 2.98 4.78; N 4.69 -0.13 3.59; Ru -5.38 1.54 -1.95; Ru -4.05 3.89 -1.93; Ti 5.13 -1.81 2.45; N 0.11 -0.39 6.00; Ti -2.38 -2.77 4.79; Ti 3.43 -1.34 4.77; N -1.98 -4.43 3.60; N 3.87 -3.02 3.60; Ti -4.06 3.95 2.41; Ru 0.01 4.68 -4.06; Ru -4.04 2.34 -4.07; Ru -4.05 -2.35 -4.06; Ru 4.06 -2.36 -4.06; Ru 0.00 1.58 -6.22; Ru 1.35 -0.79 -6.22; Ru -1.37 -0.78 -6.24; Ti -3.66 2.25 4.79; Ti 2.18 3.71 4.78; Ru 5.41 -3.14 -1.94; N 0.93 2.49 6.01; N -1.98 1.77 6.02; Ti 4.26 1.55 4.78; N 3.01 0.34 6.00; Ti 4.22 -4.70 2.40; N -2.81 -1.10 6.04; Ru -5.40 -0.01 -4.06; Ru -2.71 4.68 -4.06; Ti -0.31 -4.93 4.79; N -0.72 -3.26 6.03; N 2.19 -2.55 6.02; Ti 2.61 -4.23 4.78; Ru 2.72 1.56 -6.21; Ru -0.01 -3.12 -6.23; Ru -2.71 1.57 -6.24; N -5.32 2.76 3.58; Ru -5.43 4.61 0.21; Ru 6.75 -2.38 0.18; Ru 5.48 -4.67 0.18; Ti -0.31 1.28 7.26; Ru -2.70 -3.11 -6.24; Ru -4.06 -0.79 -6.24; Ru 4.07 -0.80 -6.23; Ru -1.34 3.91 -6.24; Ru 1.37 3.92 -6.23; Ru 2.71 -3.13 -6.24; Ti 1.78 -0.87 7.26; Ti -1.14 -1.59 7.27; N 3.85 3.23 6.02; N -4.90 1.06 6.03; Ti 6.33 -0.63 4.80; Ti 2.59 2.02 7.26; Ti -3.23 0.57 7.27; N 6.76 -2.30 3.62; Ru -6.75 3.86 -1.95; Ti 5.52 -3.51 4.79; N 5.09 -1.83 6.04; Ru -6.74 2.33 -4.07; Ru -5.40 4.67 -4.07; N 1.35 -5.43 6.03; Ti 0.95 -3.74 7.26; Ru -0.02 0.03 -8.30; Ti -2.39 3.43 7.27; Ru -5.40 1.55 -6.24; Ru -4.05 3.90 -6.24; Ti 7.17 -3.96 2.44; N 1.35 0.80 8.43; N -1.56 0.10 8.47; N 5.91 -5.16 3.60; Ti 4.68 -0.15 7.28; N 0.54 -2.05 8.46; Ru 2.70 -0.02 -8.30; Ru 1.38 2.36 -8.30; Ru 1.34 -2.33 -8.34; N 4.27 -4.72 6.03; Ru -1.35 2.36 -8.34; Ru -1.36 -2.30 -8.36; Ti 3.85 -3.04 7.27; Ru -2.73 0.02 -8.36; Ru 5.42 -3.12 -6.24; N -0.72 2.94 8.46; N 3.42 -1.37 8.47; N -2.37 -2.76 8.51; Ti -5.32 2.74 7.27; N -3.67 2.24 8.48; N 4.24 1.53 8.46; Ru 0.03 4.69 -8.36; Ru 4.07 -2.36 -8.36; Ru -4.06 2.35 -8.37; Ru -4.05 -2.33 -8.38; Ti 0.12 -0.37 9.61; N -0.30 -4.94 8.48; N 2.62 -4.26 8.48; Ru -2.69 4.69 -8.36; Ru -5.42 -0.01 -8.35; Ti 0.96 2.46 9.61; Ru -6.75 3.91 -6.24; Ti -2.00 1.80 9.66; Ti 2.99 0.32 9.61; Ti -2.83 -1.01 9.64; Ru -8.10 4.67 -4.06; N 7.18 -3.98 6.04; Ti -0.69 -3.25 9.65; Ti 6.76 -2.31 7.31; Ti 2.16 -2.60 9.66; Ru 1.29 -0.74 -10.39; Ru 0.05 1.63 -10.39; Ru -1.38 -0.65 -10.49; N 6.30 -0.64 8.51; Ti 5.93 -5.20 7.28; N 5.54 -3.56 8.51; Ru 2.73 1.52 -10.39; Ti 3.90 3.21 9.66; Ru 0.00 -3.07 -10.50; Ru -2.70 1.66 -10.49; Ru -6.75 2.35 -8.34; Ru -5.40 4.71 -8.36; Ti 5.02 -1.91 9.64; Ti 1.35 -5.44 9.65; Ru 3.98 -0.84 -10.49; Ru 2.64 -3.13 -10.49; Ru -2.68 -3.06 -10.52; Ru -1.32 3.92 -10.50; Ru 1.46 3.90 -10.49; Ru -4.10 -0.76 -10.52; Ti 5.89 1.06 9.65; Ti 4.27 -4.77 9.65; Ru -4.05 3.93 -10.49; Ru -5.43 1.57 -10.50; Ru 5.44 -3.14 -10.52; Ti 8.85 -4.46 7.27; Ru -8.09 4.71 -8.36; N 7.61 -5.69 8.47; Ti 7.28 -4.03 9.64; Ru -6.70 3.88 -10.49"}, "run_times": ["relaxations with the learned potential PET-MAD, which propose the guest's sites, 3 runs (96 to 187 atoms): 135 to 163 s each on 16 vCPUs (AMD EPYC, Intel Xeon).", "r²SCAN relaxation, 4 runs (96 to 187 atoms): 80 to 1,256 s each on 8 vCPUs (AMD EPYC, Intel Xeon).", "r²SCAN single point, with a search for lower electronic states, in the DFT code (96 atoms): 664 s on 8 vCPUs (AMD EPYC).", "r²SCAN single point, with a search for lower electronic states, in the DFT code (96 atoms): 746 s on 16 vCPUs (Intel Xeon).", "PBEsol stresses of the perfect crystal, for its lattice, in the DFT code (2 atoms): 13 s on 16 vCPUs (AMD EPYC).", "PBEsol single point, with a search for lower electronic states, in the DFT code, 2 runs (96 atoms): 578 to 642 s each on 8 vCPUs (AMD EPYC).", "RPBE stresses of the perfect crystal, for its lattice, in the DFT code (2 atoms): 13 s on 16 vCPUs (AMD EPYC).", "RPBE single point, with a search for lower electronic states, in the DFT code, 2 runs (96 atoms): 513 to 588 s each on 8 vCPUs (AMD EPYC).", "r²SCAN relaxation, 8 runs (187 atoms): 703 to 2,128 s each on 16 vCPUs (AMD EPYC, Intel Xeon).", "r²SCAN single point, with a search for lower electronic states, in the DFT code, 2 runs (187 atoms): 74 to 123 s each on one H200.", "r²SCAN single point, with a search for lower electronic states, in the DFT code, 9 runs (187 to 188 atoms): 51 to 102 s each on one H100.", "PBEsol single point, with a search for lower electronic states, in the DFT code, 4 runs (187 to 188 atoms): 43 to 53 s each on one H100.", "PBEsol single point, with a search for lower electronic states, in the DFT code (187 atoms): 73 s on one H200.", "RPBE single point, with a search for lower electronic states, in the DFT code, 5 runs (187 to 188 atoms): 42 to 76 s each on one H100.", "r²SCAN relaxation (187 atoms): 51 s on one H200.", "r²SCAN relaxation, 5 runs (187 to 188 atoms): 44 to 56 s each on one H100."]}